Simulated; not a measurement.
{"formula": "Sr3H5Br", "space_group": "Cmcm", "property": "band gap", "method": {"name": "HSE06, without phonons or spin–orbit coupling, but for the values that name the coupling", "program": "dft", "known_error": "In our tests on 150 semiconductors to which it gave 1 to 4 eV, HSE06 missed the measured gap by 0.3 eV on average, and was up to about 1 eV too narrow in ionic ones."}, "notes": ["HSE06's band edges were sought on its k-mesh, at points where the ground state's bands lie at or near their edges, and where its own levels pointed to a narrower gap. So a place that symmetry doesn't fix is usually taken from those bands, and is only rough.", "Coordinates of k are in the reciprocal axes of the conventional cell."], "structure": {"cell": {"a": 4.023, "b": 13.23, "c": 11.702}, "sites": [["Sr", "4c", 0, 0.0885, 0.25], ["Sr", "8f", 0, 0.3761, 0.0405], ["H", "4a", 0, 0, 0], ["H", "8f", 0, 0.1926, 0.0661], ["H", "8f", 0, 0.4578, 0.6421], ["Br", "4c", 0, 0.8318, 0.25]], "relaxed_in": "r²SCAN", "starting_structure": "a calculated one from the Alexandria database"}, "values": {"band_gap_eV": 3.37, "gap_type": "indirect", "valence_top_at": "zone-boundary point k = (0, 1, 0)", "conduction_bottom_at": "near k = (0.53, 0, 0)", "least_direct_gap_eV": 3.6, "least_direct_gap_at": "Γ", "band_gap_with_spin_orbit_eV": 3.37}, "ground_state": {"method": "r²SCAN", "program": "dft", "energy_above_hull_meV_per_atom": 22, "band_gap_eV": 2.92, "magnetic_order": "none"}, "notes_on_the_results": {"notes": ["Spin–orbit coupling doesn't change the gap in r²SCAN on this structure, and so is taken not to change HSE06's."]}, "run_times": {"this_property": ["HSE06 single point with band energies (18 atoms, 48 k-points, bands at 1 k-point): 16 s on 16 vCPUs (AMD EPYC).", "r²SCAN+SOC single point with band energies (18 atoms, 40 k-points, with a search for the band edges over many further k-points): 11 s on 16 vCPUs (AMD EPYC).", "Together these used 7.2 vCPU-minutes.", "Of these, the runs added for a study of the band edges with spin–orbit coupling (methods run: r²SCAN+SOC) used 2.9 vCPU-minutes.", "A calculation may also rest on runs that weren't added for it."]}}